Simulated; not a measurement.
{"formula": "TaVCoPt", "space_group": "Pmmm", "property": "plasma frequency and Fermi velocity", "method": {"name": "r²SCAN", "program": "The DFT code and BoltzTraP2 26.3.1", "known_error": "In our tests on 28 metals, its plasma frequencies missed the measured ones by 13% in the median and were mostly too high, most of all in the magnets Fe and FeSn, at 1.7 and 2.6 times the measured."}, "notes": ["BoltzTraP2 interpolated the bands from 1069 irreducible k-points. The sums over the Fermi surface are at 300 K, without spin–orbit coupling. The plasma frequency is Drude's, unscreened. All electrons are taken to have one mean free path λ, which isn't calculated. Correlations that make electrons heavier are left out.", "These are the figures of the magnetic order that is given, and can change much with that order.", "The remaining notes are on the crystal's structure and ground state.", "r²SCAN puts the magnetic metals Cr, Fe and Co too low in energy beside many of their compounds, so one that has been made can seem unstable, most of all where that element is among its competing phases.", "r²SCAN can give a metal moments that are too large, or that the real one lacks, and can choose the wrong order."], "caution": "The crystal's structure or ground state is in some doubt; see the notes after the results.", "structure": {"cell": {"a": 3.801, "b": 3.82, "c": 3.908}, "sites": [["Ta", "1a", 0, 0, 0], ["V", "1d", 0.5, 0, 0.5], ["Co", "1f", 0.5, 0.5, 0], ["Pt", "1g", 0, 0.5, 0.5]], "relaxed_in": "r²SCAN", "starting_structure": "a calculated one from the Alexandria database"}, "values": {"plasma_frequency_eV": 3.93, "rms_fermi_velocity_1e5_m_per_s": 3.99, "resistivity_times_mean_free_path_1e-16_ohm_m2": 13.7, "lowest_plasma_frequency_eV": 3.61, "highest_plasma_frequency_eV": 4.23, "resistivity_times_mean_free_path_along_best_axis_1e-16_ohm_m2": 11.1, "resistivity_times_mean_free_path_along_worst_axis_1e-16_ohm_m2": 18.4}, "ground_state": {"method": "r²SCAN", "program": "dft", "energy_above_hull_meV_per_atom": 67, "magnetic_order": "antiferromagnetic"}, "notes_on_the_results": {"notes": ["The plasma frequency is 4.23 eV along a, 3.93 along c and 3.61 along b, with a root mean square of 3.93. On their own k-mesh, these sums have 0.53 states per eV and atom at the Fermi level.", "The resistivity times λ is 11.1 × 10⁻¹⁶ Ω m² along a, 13.3 along c and 18.4 along b, with a harmonic mean of 13.7.", "The remaining notes are on the crystal's structure and ground state.", "In its magnetic order, a distortion shifts atoms by up to 0.04 Å, which is averaged out in the structure that is given."]}, "run_times": {"this_property": ["r²SCAN single point with band energies, 10 runs (16 atoms, 1,008 k-points, spin-polarised): from 59 s (bands at 72 k-points) to 2.2 min (bands at 320 k-points) on 16 vCPUs (AMD EPYC), summing to 17 min.", "BoltzTraP2, band interpolation and Boltzmann transport, 4 runs (16 atoms): from 6 s (22 bands, 72 irreducible k-points) to 13 s (24 bands, 1,069 irreducible k-points) on 4 vCPUs (AMD EPYC), summing to 31 s.", "Together these used 4.5 vCPU-hours."]}}